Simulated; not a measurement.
{"formula": "MgSiO3", "space_group": "R-3", "property": "the elastic constants, and the bulk, shear and Young's moduli", "method": {"name": "small strains, starting from the crystal as relaxed in BLYP", "program": "our DFT code", "run_in": "BLYP", "as_run": ["Our DFT code strained the relaxed crystal, in BLYP."], "in_general": "The cell is strained slightly along each independent direction, its atoms are relaxed, and the elastic constants are read from the stresses, in the ground state's own method and magnetic order. The moduli are Hill's means for a dense polycrystal at 0 K. They say how a perfect crystal gives at first, and nothing of when it yields or breaks. Our DFT code, VASP or ABINIT gives the forces and stresses, and our own scripts fit the constants to them. Outside our DFT code they also relax the atoms, and they correct VASP's stress for its cutoff."}, "notes": ["Our DFT code strained the relaxed crystal, in BLYP."], "structure": {"cell": {"a": 4.809, "c": 13.806}, "sites": [["Mg", "6c", 0, 0, 0.1388], ["Si", "6c", 0, 0, 0.3423], ["O", "18f", 0.0113, 0.381, 0.9267]], "relaxed_in": "BLYP", "starting_structure": "a calculated one from the Materials Project"}, "values": {"bulk_modulus_in_GPa": 181, "shear_modulus_in_GPa": 112, "Young's_modulus_in_GPa": 278}, "notes_on_the_results": {"notes": ["Elastic constants in GPa (atoms relaxed under strains of about 1%, x along a and y in the plane of a and b): C₁₁ = 406, C₁₂ = 134, C₁₃ = 60.9, C₃₃ = 326, C₄₄ = 83.4, C₁₄ = 19.1, C₁₅ = 21.4.", "A polycrystal, by Hill's mean: bulk modulus 181 GPa, shear modulus 112 GPa, Young's modulus 278 GPa, Poisson's ratio 0.24."]}, "run_times": {"this_calculation": ["Our DFT code, BLYP relaxation in a fixed cell for the elastic constants, 4 runs (10 atoms, 6×6×6 k-mesh, 5 steps): 6 to 14 s each on 16 vCPUs, summing to 33 s."]}}